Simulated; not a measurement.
{"formula": "Zr2PdBe2", "space_group": "P4/mbm", "property": "electric field gradients and quadrupole couplings", "method": {"name": "r²SCAN", "program": "our DFT code", "known_error": "In our tests on 74 crystals, 83 quadrupole couplings of various elements lay typically 10% from the measured ones, and within 25% four times in five, though small ones can be far off."}, "notes": ["The gradients are for atoms at rest. Vzz is the tensor's principal value of largest size. A coupling is the size of eQVzz/h, for the isotope's tabulated quadrupole moment Q (Stone, IAEA, INDC(NDS)-0833, 2021).", "The gradient at Pd is what is left of large parts that cancel. In our repeats of gradients over 0.3 × 10²¹ V/m² that passed our other checks, our DFT code's and VASP's sizes differed by over a quarter at 3 of 36 sites of Pd and 12 of 55 of Pt."], "caution": "Some of these results are doubtful; see the notes after them.", "structure": {"cell": {"a": 6.423, "c": 3.718}, "sites": [["Zr", "4g", 0.1727, 0.6727, 0], ["Pd", "2b", 0, 0, 0.5], ["Be", "4h", 0.3774, 0.8774, 0.5]], "relaxed_in": "r²SCAN", "starting_structure": "a calculated one from the Open Quantum Materials Database"}, "values": {"sites": {"Zr": {"Vzz_1e21_V_per_m2": -8.96, "asymmetry": 0.83, "isotope": "91Zr", "quadrupole_coupling_size_MHz": 38.1, "highest_NQR_line_MHz": 10.4}, "Pd": {"Vzz_1e21_V_per_m2": 13.9, "asymmetry": 0.0, "isotope": "105Pd", "quadrupole_coupling_size_MHz": 222, "highest_NQR_line_MHz": 66.6}, "Be": {"Vzz_1e21_V_per_m2": 0.12, "asymmetry": 0.26, "Vzz_axis": "at right angles to c", "isotope": "9Be", "quadrupole_coupling_size_MHz": 0.153, "highest_NQR_line_MHz": 0.077}}}, "ground_state": {"method": "r²SCAN", "program": "our DFT code", "energy_above_hull_meV_per_atom": 0, "magnetic_order": "none"}, "notes_on_the_results": {"notes": ["At Zr and Pd, a coarser mesh of k-points may change the gradient by up to a quarter, or by 0.04 × 10²¹ V/m² where it is small.", "Where the asymmetry is near 1, Vzz's sign and axis say little."]}, "run_times": {"this_property": ["Our DFT code, r²SCAN single point with electric field gradients (10 atoms, 2,430 k-points): 12 s on 16 vCPUs (Intel Xeon).", "Our DFT code, r²SCAN single point with electric field gradients (10 atoms, 1,176 k-points): 34 s on 4 vCPUs (Intel Xeon).", "Together these used 5.5 vCPU-minutes."]}}